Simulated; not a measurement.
{"formula": "Yb2O2(SO4)", "space_group": "C2/c", "property": "refractive index and optical absorption", "method": {"name": "r²SCAN by independent particles, moved to HSE06's gap, without excitons, local fields, phonons or spin–orbit coupling", "program": "dft", "known_error": "We have no test on compounds of ytterbium, and in our tests on 54 other crystals with direct gaps over 1.2 eV, it missed the refractive index measured below the gap by 3% on average."}, "notes": ["Spin–orbit coupling, which is left out, splits a partly filled f shell, and may change the gap and this spectrum markedly.", "The onsets share the error of HSE06's gap. We have no test on such magnets, and in our tests on 44 magnetic insulators of 3d metals HSE06 missed the measured gap by 0.7 eV on average.", "The remaining notes are on the crystal's structure and ground state.", "r²SCAN binds trivalent Yb too weakly, by about 0.6 eV for each Yb atom beyond its usual error, and divalent YbCl₂ by 0.4, in our tests against measurement. It also puts Yb's filled 4f levels too high, which narrows the gap of a compound of divalent Yb or closes it.", "Beside the open 4f shell of trivalent Ce, Eu or Yb, the gap in r²SCAN usually opens at the 4f levels, and was 4 to 8 times too narrow in our tests on five oxides.", "r²SCAN can choose the wrong magnetic order, or give one to a crystal that really has none."], "caution": "Some of these results are doubtful; see the notes after them.", "structure": {"cell": {"a": 13.239, "b": 4.105, "c": 7.899, "beta": 108.11}, "sites": [["Yb", "8f", 0.1715, 0.0118, 0.084], ["S", "4e", 0, 0.4475, 0.25], ["O", "8f", 0, 0.2325, 0.0986], ["O", "8f", 0.0958, 0.3497, 0.7997], ["O", "8f", 0.2447, 0.4774, 0.6228]], "relaxed_in": "r²SCAN", "starting_structure": "a guess, made by putting other elements into another crystal's structure, and relaxing or resizing it with learned potentials"}, "values": {"refractive_index_at_long_wavelengths": 1.83, "electronic_permittivity": 3.35, "refractive_index_at_589_nm": 1.86, "refractive_index_at_589_nm_by_polarisation": {"perpendicular to the bc plane": 1.79, "along c": 1.89, "along b": 1.9}, "birefringence_at_long_wavelengths": 0.098, "birefringence_at_589_nm": 0.113, "abbe_number": 40, "onset_of_direct_absorption_at_1_per_μm_eV": 4.29, "onset_above_band_gap_eV": 0.01, "onset_of_direct_absorption_at_10_per_μm_eV": 4.31, "direct_absorption_at_589_nm_per_μm": 0, "efficiency_of_an_ideal_solar_cell_0.5_μm_thick_by_direct_absorption_percent": 0.0}, "ground_state": {"method": "r²SCAN", "program": "dft", "energy_above_hull_meV_per_atom": 0, "magnetic_order": "ferromagnetic", "kind_of_order_is_decided_in_this_method": false}, "notes_on_the_results": {"notes": ["The shift to HSE06's gap, of 3.85 eV, is probably set by d or f levels. It would then be false for the other transitions, and this spectrum far from the real one.", "Every transition is moved up by 3.85 eV, which makes the least direct gap 4.29 eV, as in HSE06. That is also its band gap, to within 0.02 eV.", "The transition across r²SCAN's least direct gap, at Γ, is weak: its Kane energy 2|p|²/m is 0.02 eV, as a mean over polarisations. Several states lie at each end, and the Kane energy is summed over those at one end. No transition at that point up to 3.0 eV higher has a mean Kane energy of 1 eV. But absorption is strong just above that gap, so the transition across the least direct gap doesn't describe the edge.", "The polarisations' onsets lie close together: their spread, from where one reaches 1 per μm to where all do, is 0.04 eV.", "Up to 11 eV, the mean ε₂, smoothed by 0.1 eV, has peaks of 1.7 at 4.5 eV, 1.6 at 4.9 eV and 0.78 at 6.0 eV.", "The shift exceeds the gap that it corrects, so the strength of the absorption near the edge is uncertain. Where that absorption is strong, the index is uncertain too, even at long wavelengths. In a magnet one shift for all transitions is crude, and those within an ion's own shell, which colour many such crystals, are missing. Local fields, which are strong in a molecule or a molecular ion, would lower the index most along its bonds, and can halve the birefringence. r²SCAN misplaces the f levels of Yb, so the transitions from or to them are unreliable.", "The remaining notes are on the crystal's structure and ground state.", "Learned potentials relaxed some other structures of this formula and put them higher, and DFT didn't calculate them, so one may still be lower.", "The magnetic order is undecided, since the lowest states are too close to rank with confidence."]}, "run_times": {"this_property": ["HSE06 single point with band energies (18 atoms, 36 k-points, bands at 6 k-points, spin-polarised): 26 min on 16 vCPUs (Intel Xeon).", "r²SCAN single point with independent-particle optics, 2 runs (18 atoms, 240 k-points, spin-polarised): 3.4 min (1 k-point for the optics, 41 empty bands) and 27 min (68 empty bands, k·p interpolation between the k-points) on 16 vCPUs.", "Together these used 15 vCPU-hours."]}}